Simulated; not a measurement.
{"formula": "SnTe", "space_group": "P6_3/mmc", "property": "relaxed structure and formation energy", "method": {"name": "r²SCAN+rVV10", "program": "our DFT code"}, "notes": ["A learned potential took the relaxation's first steps, and DFT finished it. No distortion of lower symmetry was looked for, except any that an order of spins or orbitals brings, so the crystal may be unstable against one.", "The values with spin–orbit coupling rest on a further run, with no atom moved. All the others leave it out. In our tests on six compounds, our DFT code and VASP differed by 0.01 eV per atom on average in the coupling's effect on the formation energy.", "The hull is built from a list of measured and predicted phases of these elements, in the same method. Most of those were relaxed by a learned potential and then loosely by DFT, which in a few left the potential's cell as it was.", "The states at the Fermi level are averaged over about 0.1 eV.", "The formation energy is relative to grey Sn and trigonal Te."], "structure": {"cell": {"a": 4.345, "c": 7.881}, "sites": [["Sn", "2a", 0, 0, 0], ["Te", "2c", "1/3", "2/3", 0.25]], "relaxed_in": "r²SCAN+rVV10", "before_relaxation": {"source": "a calculated one from the Alexandria database", "space_group": "P6_3/mmc", "cell": {"a": 4.43, "c": 7.849}, "sites": [["Sn", "2a", 0, 0, 0], ["Te", "2c", "1/3", "2/3", 0.25]]}}, "values": {"formation_energy_eV_per_atom": -0.216, "energy_above_hull_meV_per_atom": 68, "cohesive_energy_eV_per_atom": 3.2, "band_gap_eV": 0.0, "states_at_fermi_level_per_eV_per_atom": 0.15, "unenhanced_sommerfeld_coefficient_mJ_per_K2_per_mol_of_atoms": 0.36, "density_g_per_cm3": 6.35, "volume_Å3_per_atom": 32.21, "magnetic_order": "none", "formation_energy_with_spin_orbit_eV_per_atom": -0.203, "band_gap_with_spin_orbit_eV": 0.0, "states_at_fermi_level_with_spin_orbit_per_eV_per_atom": 0.15, "dimensions_of_bonding": 3, "is_polar": false, "nearest_neighbours_Å": {"Sn–Te": 3.19}, "neighbours": {"Sn": "6 Te at 3.19 Å [SnTe₆ octahedron, angles 86 to 94°]", "Te": "6 Sn at 3.19 Å"}, "shortest_distances_of_other_pairs_Å": {"Sn–Sn": 3.94}, "lowest_mixture_of_other_formulas": [{"formula": "Sn7Te8", "space_group": "R3m", "share_of_atoms": 0.938, "formation_energy_eV_per_atom": -0.26, "structure_is_from": "our own calculations"}, {"formula": "Sn", "share_of_atoms": 0.062}], "energy_above_that_mixture_meV_per_atom": 28}, "measured": ["Measured on SnTe (rock-salt, Fm-3m): band gap 0.3 eV (0 K, direct).", "Measured on SnTe (NaCl type, Fm-3m): band gap 0.18 eV (300 K).", "Measured on SnTe (Fm-3m): band gap 0.18 eV.", "Measured on SnTe (Fm-3m): cohesive energy 568 kJ/mol (heats of formation).", "Measured on SnTe (Fm-3m): cohesive energy 2.94 eV per atom (heats of formation).", "Measured on SnTe (Fm-3m): cohesive energy 568 kJ/mol, or 2.94 eV per atom (heats of formation).", "Measured on SnTe (rock salt, Fm-3m): density 6.4 g/cm³ (300 K).", "Measured on SnTe (Fm-3m): density 6.478 g/cm³.", "Measured on SnTe (cubic, Fm-3m): density 6.5 g/cm³ (298 K).", "Measured on SnTe (Fm-3m): formation enthalpy -61.3 kJ/mol, or -0.318 eV/atom (298 K).", "Measured on SnTe (NaCl structure (B1), Fm-3m): formation enthalpy -61.2 kJ/mol (298 K).", "Measured on SnTe (cubic, Fm-3m): formation enthalpy -61 kJ/mol.", "Measured on SnTe (Fm-3m): volume 31.55 Å³/atom (diffraction).", "Measured on SnTe (Fm-3m): volume 31.11 Å³/atom (diffraction)."], "notes_on_the_results": {"notes": ["Through its 6 Te, Sn shares faces with 2 Sn, edges with 6 Sn, and corners with 12 Sn (Sn–Te–Sn 134°).", "The crystal lies 68 meV per atom above another structure of this formula, a measured one (COD 4031692) in space group Fm-3m. That structure has a formation energy of −0.283 eV per atom and 31.8 Å³ per atom, and is listed with 2 atoms in its primitive cell. On its own mesh of k-points, that structure's gap is 0.5 eV in r²SCAN+rVV10 (a full calculation, which looks between those k-points, may find it up to 1 eV narrower, or closed).", "No moments survive from a start with parallel spins.", "Its electrons could fill whole bands, but these overlap the next by at least 0.78 eV."], "on_the_method": {"known_error": "On compounds with a large volume per atom in our tests, it missed measured formation enthalpies by 0.06 eV per atom and volumes by 1.7% on average. Its competing phases and elements may have used any of our builds. Put on one zero, their energies agreed within 0.13 meV per atom in nine of ten, but about one magnetic run in fifty ended in another state."}}, "run_times": {"relaxation_and_ground_state": ["The learned potential PET-MAD, first guess at the structure, which DFT may not use (4 atoms): 13 s on 4 vCPUs (AMD EPYC).", "Our DFT code, r²SCAN+rVV10 single point, 3 runs (4 atoms): from 6 s (320 k-points, light settings) to 12 s (75 k-points, spin-polarised) on 4 vCPUs (Intel Xeon), summing to 25 s.", "Our DFT code, r²SCAN+rVV10 relaxation (4 atoms, 405 k-points, 6 steps): 14 s on 4 vCPUs (Intel Xeon).", "Our DFT code, r²SCAN+rVV10 relaxation (4 atoms, 2,025 k-points, 5 steps): 23 s on 16 vCPUs (Intel Xeon).", "Our DFT code, r²SCAN+rVV10 single point with band energies (4 atoms, 405 k-points, bands at 155 k-points): 20 s on 4 vCPUs (Intel Xeon).", "Our DFT code, r²SCAN+rVV10 single point with density of states (4 atoms, 1,352 k-points): 30 s on 4 vCPUs (Intel Xeon).", "Our DFT code, r²SCAN+rVV10+SOC single point with density of states (4 atoms, 1,352 k-points): 20 s on 16 vCPUs (Intel Xeon).", "Together these used 18 vCPU-minutes."]}}